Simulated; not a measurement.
{"formula": "NaMnF3", "space_group": "Pnma", "property": "relaxed structure and ground state", "method": {"name": "optB86b-vdW", "program": "VASP 6.6.1", "in_general": "The crystal is relaxed with density functional theory in VASP, a plane-wave PAW code, using optB86b-vdW, a nonlocal van der Waals functional, with spin. DFT starts from a learned potential's guess (PET-MAD or PET-OMat) where that lies near the starting structure, and from the starting structure too where the guess goes far. A few collinear magnetic orders are tried wherever a moment survives, and the relaxation keeps the starting symmetry unless such an order lowers it. All this is at 0 K, for perfectly ordered crystals, without zero-point energy, spin–orbit coupling or a Hubbard U. VASP gives the energies, forces and stresses, and our own optimiser moves the atoms and the cell, with the stress corrected for the finite cutoff.", "caveats": ["This functional's exchange is a GGA's, which makes a magnetic insulator's gap far too narrow, or closes it. In our test rev-vdW-DF2 gave NiCl₂ 1.0 eV, where HSE06 gave 4.2."]}, "notes": ["This functional's exchange is a GGA's, which makes a magnetic insulator's gap far too narrow, or closes it. In our test rev-vdW-DF2 gave NiCl₂ 1.0 eV, where HSE06 gave 4.2."], "values": {"volume_Å3_per_atom": 12.71, "density_g_per_cm3": 3.53, "formation_energy_eV_per_atom": -2.627, "band_gap_eV": 2.33, "least_direct_gap_eV": 2.47, "magnetic_order": "antiferromagnetic", "net_spin_moment_μB_per_formula_unit": 0.0, "largest_atomic_spin_moment_μB": 4.14}, "structure": {"cell": {"a": 5.772, "b": 7.987, "c": 5.513}, "sites": [["Na", "4c", 0.0614, 0.25, 0.5181], ["Mn", "4a", 0, 0, 0], ["F", "4c", 0.4469, 0.25, 0.3792], ["F", "8d", 0.1963, 0.5635, 0.3089]], "relaxed_in": "optB86b-vdW", "starting_structure": "a measured one from the Crystallography Open Database", "before_relaxation": {"space_group": "Pnma", "cell": {"a": 5.747, "b": 8.004, "c": 5.548}, "sites": [["Na", "4c", 0.0532, 0.25, 0.4926], ["Mn", "4a", 0, 0, 0], ["F", "4c", 0.4466, 0.25, 0.3792], ["F", "8d", 0.1935, 0.5578, 0.3124]]}}, "measured": ["Measured at an unlisted temperature: a = 5.747 Å, b = 8.004 Å and c = 5.548 Å (Ricerca Scientifica 39, 21, 1969; COD 1527946). The relaxed volume is 0.4% smaller. In the measured cell, the relaxed fractional coordinates put every atom within 0.15 Å of its measured place."], "notes_on_the_results": {"notes": ["Relaxed NaMnF₃: space group Pnma, 20 atoms in the primitive cell, 12.71 Å³ per atom, 3.53 g/cm³", "Neighbours: Na has 8 F at 2.29 to 2.86 Å [1 more F at 3.39 Å]. Mn has 6 F (4 at 2.11 and 2 at 2.13 Å) [MnF₆ octahedron]. F1 has 2 Mn at 2.13 Å and 2 Na at 2.29 and 2.35 Å. F2 has 2 Mn at 2.11 Å and 3 Na (1 at 2.31, 1 at 2.60 and 1 at 2.86 Å). The shortest Na–Mn distance is 3.23 Å, Na–Na 3.86 Å and Mn–Mn 3.99 Å.", "Formation energy: −2.627 eV per atom, from bcc Na (space group Im-3m), antiferromagnetic γ-Mn (space group I4/mmm, not its usual form) and F₂ molecules.", "Magnetism: antiferromagnetic, with no net moment. Spins are opposed in all of the Mn–Mn pairs at 3.99 Å and in none at 5.51 Å. The spins form alternating (110) layers, 2.3 Å apart. The pairs that F bridges at over 140° are Mn–F–Mn at 3.99 Å (143°), all opposed. The moments within atomic spheres, whose radii are about 0.4 of each atom's shortest bond and so grow with it, are Mn ±4.14 μB.", "This is the lowest state found from 17 collinear starts. On the structure relaxed from parallel spins, rougher runs with fewer k-points give the states these energies in meV per Mn, by the share of Mn–Mn pairs that are opposed: this order (all at 4.00 Å, none at 5.53 Å and none at 5.66 Å), −57; 5/6 at 4.00 Å, none at 5.53 Å and half at 5.66 Å, −49; 2/3 at 4.00 Å, none at 5.53 Å and all at 5.66 Å, −41; 2/3 at 4.00 Å, none at 5.53 Å and half at 5.66 Å, −38; parallel, 0. With each relaxed and with the full k-points, this state lies 59 meV per Mn below parallel spins. The list leaves out further states, from −38 up.", "Band gap (optB86b-vdW): 2.33 eV, indirect, from the zone-boundary point k = (0, 0.5, 0.5) to Γ. The least direct gap is 2.47 eV, at Γ. Here k is in the reciprocal axes of the conventional cell."]}, "run_times": {"this_calculation": ["VASP, optB86b-vdW single point, 22 runs (spin-polarised): from 53 s (20 atoms, 24 k-points, light settings) to 7.5 min (40 atoms, 16 k-points, light settings) on 32 vCPUs, summing to 76 min.", "The learned potential PET-OMat, finite-difference Hessian to precondition DFT's relaxation, 2 runs (20 atoms): 11 s each on 4 vCPUs (AMD EPYC).", "VASP, optB86b-vdW relaxation, 2 runs (20 atoms, 24 k-points, spin-polarised, 3 steps): 2.9 to 5.0 min each on 32 vCPUs (AMD EPYC).", "VASP, optB86b-vdW single point with band energies (20 atoms, 90 k-points, bands at 111 k-points, spin-polarised): 12 min on 32 vCPUs (AMD EPYC).", "Together these used 51 vCPU-hours."]}}